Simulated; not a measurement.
{"formula": "Ca2PdCu", "space_group": "P2_1/m", "property": "optical response and colour of a metal", "method": {"name": "r²SCAN", "program": "dft", "known_error": "In our tests on 21 metals, its reflectance near 633 nm missed the measured one by 4 percentage points in the median, but by 19 to 28 in copper, TiN and AuAl₂, and in an earlier test by 38 in VN."}, "notes": ["The spectrum is that of independent particles, without local fields or spin–orbit coupling. The free electrons' damping isn't calculated, but taken as 0.1 eV. The transitions between bands are smeared by 0.1 eV, and their lifetimes, which would smooth peaks and dips, are left out.", "A reflectance is a flat surface's at normal incidence, and the colour is that of its mirror reflection in daylight. They and ε are means over polarisations. The film is free-standing and has that mean ε, and the sunlight is AM1.5G. The sphere is far smaller than the wavelength, and a value for a range is a mean over photon energy.", "r²SCAN puts the filled d bands of Cu too high, so any transitions from them begin too low, in a true metal by some tenths of an eV.", "The lowest plasmon is taken as the first energy at which ε₁ rises through zero with an ε₂ under 2, or under 5 if that zero is sharp. The strongest peak of energy loss can lie far higher."], "structure": {"cell": {"a": 5.776, "b": 4.26, "c": 8.164, "beta": 110.72}, "sites": [["Ca", "2e", 0.2151, 0.25, 0.4311], ["Ca", "2e", 0.2205, 0.25, 0.9279], ["Pd", "2e", 0.6291, 0.25, 0.2822], ["Cu", "2e", 0.633, 0.25, 0.783]], "relaxed_in": "r²SCAN", "starting_structure": "a calculated one from the Open Quantum Materials Database"}, "values": {"unscreened_plasma_energy_of_free_electrons_eV": 4.33, "least_unscreened_plasma_energy_over_polarisations_eV": 3.4, "polarisation_of_plasmon_and_onset": "in the direction in which the crystal conducts best", "lowest_plasmon_eV": 7.27, "interband_onset_eV": null, "reflectance_percent": {"450 nm": 46, "550 nm": 57, "633 nm": 63, "650 nm": 62}, "permittivity_at_633_nm": {"ε1": -8.8, "ε2": 14}, "interband_ε2": {"0.5 eV": 23, "0.75 eV": 23, "1 eV": 24, "1.25 eV": 21, "1.5 eV": 16, "2 eV": 12, "3 eV": 6.5, "5 eV": 4.0}, "plasmonic_quality_−ε1/ε2_at_633_nm": 0.63, "colour_CIELAB": {"L*": 81, "a*": 2, "b*": 11, "C*": 11}, "sunlight_absorbed_by_an_opaque_piece_percent": 41, "daylight_through_a_10_nm_film_percent": 41, "width_of_hyperbolic_range_eV": 0.0, "absorption_of_a_small_sphere_in_water_um2_per_um3": {"400 to 700 nm": 31, "700 to 1350 nm": 7.1}, "mean_interband_ε2_from_800_to_2500_nm": 22}, "ground_state": {"method": "r²SCAN", "program": "dft", "energy_above_hull_meV_per_atom": 8, "magnetic_order": "none"}, "notes_on_the_results": {"notes": ["The free electrons' plasma energy is 4.33 eV (5.3 along b, 4.1 at 5° from c and 3.4 nearly perpendicular to the bc plane). The plasmon is given for light polarised in the direction in which the crystal conducts best. With the transitions between bands, the lowest plasmon lies at 7.27 eV, where that polarisation's ε₁ rises through zero and ε₂, with the free electrons' part, is 1.9.", "For light polarised in the direction in which the crystal conducts best, the ε₂ of the transitions between bands is already over 1 at 0.3 eV, the lowest energy that is looked at, so no onset is given. A clear window, in which it stays under 1 just above the plasmon, is looked for only where the plasmon lies under 5 eV.", "At 633 nm, depending on the polarisation, the reflectance runs from 59 to 67%, a contrast of 8 points.", "The absorption of a small sphere of it in water has no strong, clear peak between 0.5 and 5 eV, but rises to 110 μm² per μm³ by 5 eV. The sphere's plasmon needs ε₁ near −3.5 and a small ε₂.", "From 7.28 eV to 7.42 eV, ε₁ is negative for one polarisation and positive for another, and that is the widest of several such stretches. But to count as hyperbolic it has to be larger in size than ε₂ in both, and no such range is 0.05 eV wide. Within that stretch it comes nearest at 7.36 eV, where ε is −0.59 + 1.6i at 7° from a and 0.04 + 2.0i along b."]}, "run_times": {"this_property": ["r²SCAN single point with independent-particle optics (8 atoms, 324 k-points, 83 empty bands): 50 min on 4 vCPUs (AMD EPYC)."]}}